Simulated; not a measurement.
{"material": "an amorphous solid of 37.5% Li, 12.5% P, 50.0% S by atoms", "nominal_atomic_percent": {"Li": 37.5, "P": 12.5, "S": 50.0}, "how_its_cells_were_made": "The learned potential PET-MAD-S 1.6 cooled 6 melts of about 96 atoms (starting temperature 1900 to 2000 K) at 53 to 55 K/ps, under 1 GPa and with its pressure corrected to DFT's, to 45% of their starting temperature, and then to 300 K in a few ps. VASP, in r²SCAN+rVV10 without spin, then relaxed each glass's atoms and volume at 0 K. The melts were cooled under a load, which was chosen to bring six trial glasses near their measured densities. So fast a quench leaves more disorder than a real glass has, and the composition may really crystallise or unmix.", "cells": 6, "density": {"method": "The volume that VASP's r²SCAN+rVV10 gave after the learned potential's quench.", "known_error": "It was about 4% under the measured density in 32 chalcogenide glasses and films.", "g_per_cm3": 1.94}, "thermal_conductivity": {"method": "Calculated by the harmonic theory of Allen and Feldman, in r²SCAN+rVV10 without spin, by our plane-wave PAW DFT code. That relaxed each cell's atoms again at its volume, to 0.003 eV/Å, and found its force constants by perturbation theory, at 420 eV and Γ. They were interpolated to 4×4×4 wavevectors, with the long-ranged forces of the Born charges. Those forces are left out in cell 2, where the filled and empty levels at that k-point, which may be a defect's, lie within 0.5 eV, and the levels there are smeared by 0.05 eV. A mode's diffusivity sums its couplings to the others by the heat flux, and we gave that sum's delta function a Gaussian's standard deviation of 0.83 to 0.86 meV, which is four spacings of the lower half of the modes. The modes have Bose–Einstein statistics, and the structure is frozen at every temperature. Anharmonicity, the long free paths of sound waves, any electrons' heat and a film's interfaces are left out.", "known_error": "It usually reads low, and it failed its check on changes. For about 35 chalcogenide glasses and films at room temperature, it gave a median of about 0.75 of the measured value, and 0.6 to 1.15 for eight in ten. Most bulk selenides read about 0.7, as did Ge₂Sb₂Te₅, the best-measured film, while one laboratory's films and two Te-rich glasses mostly read high. It followed the changes among bulk Ge–Ga–Se glasses, but among like tellurides it did worse than assuming none. Other temperatures are unchecked, and many such glasses soften or crystallise below 600 K.", "numerical_tests": "In tests on about ten chalcogenide cells, another k-point moved the value at 300 K by up to 4%, and the recommended 500 eV by about 1% at most. Leaving out the Born charges' forces lowered it by 2 to 6%. VASP's force constants, with our own sum, gave 7% more in one cell. Twice the atoms moved GeSe₂'s by −1 ± 3%.", "cautions": ["Some of these results are doubtful; see the notes after them."], "at_300_k_w_per_m_k": 0.414, "its_standard_error_over_the_cells": 0.006, "by_cell_at_300_k_w_per_m_k": {"1": 0.429, "2": 0.387, "3": 0.42, "4": 0.413, "5": 0.413, "6": 0.425}, "thermal_diffusivity_at_300_k_mm2_per_s": 0.226, "by_temperature_w_per_m_k": {"100 K": 0.285, "150 K": 0.347, "200 K": 0.382, "250 K": 0.402, "300 K": 0.414, "400 K": 0.428, "500 K": 0.435, "600 K": 0.439}, "notes_on_the_results": {"cautions": ["In cell 4, some interpolated modes away from Γ are imaginary, and are left out."]}}, "minimum_thermal_conductivity": {"method": "Cahill and Pohl's formula, for comparison, with the speeds of sound from Voigt's averages of VASP's r²SCAN+rVV10 elastic constants. For those a learned potential proposed how the ions follow a strain.", "known_error": "It reads high. For about 35 chalcogenides, the value at 300 K was a median 1.3 times the measured one, and 1.1 to 2.1 for eight in ten. Such cells' Young's moduli average about 14% under the measured ones, so the speeds are probably a little low.", "longitudinal_and_transverse_speeds_km_per_s": [4.56, 2.46], "at_300_k_w_per_m_k": 0.68, "at_high_temperature_w_per_m_k": 0.73}, "thermodynamics": {"method": "Our harmonic sums over the same r²SCAN+rVV10 modes of our DFT code, at constant volume.", "known_error": "They weren't checked against measurements. They leave out anharmonicity, expansion, the glass transition and the configurational entropy.", "heat_capacity_j_per_g_k": {"100 K": 0.475, "150 K": 0.673, "200 K": 0.803, "250 K": 0.888, "300 K": 0.943, "400 K": 1.01, "500 K": 1.04, "600 K": 1.06}, "vibrational_entropy_at_300_k_j_per_k_and_mole_of_atoms": 25.7, "zero_point_energy_mev_per_atom": 49.8}, "vibrations": {"method": "Our sums over the same harmonic r²SCAN+rVV10 modes and Allen–Feldman diffusivities of our DFT code, with the cells pooled. A participation ratio is 1 where all atoms share a mode's energy equally.", "known_error": "They weren't checked against measurements. In four cells of various glasses, VASP's wavenumbers agreed within about 5 cm⁻¹ (root mean square). So small a cell describes the lowest band poorly, and overstates a localised mode's participation ratio.", "columns": ["per cent of the modes", "their mean diffusivity in mm²/s", "per cent of the conductivity at 300 K", "their mean participation ratio at Γ", "per cent of the infrared intensity at Γ, by the Born charges of cells 1, 3, 4, 5 and 6"], "by_wavenumber_per_cm": {"0 to 50": [3.1, 0.815, 13.0, 0.34, 0.4], "50 to 100": [11.7, 0.445, 26.8, 0.43, 1.7], "100 to 150": [12.0, 0.281, 17.0, 0.39, 2.9], "150 to 200": [11.4, 0.202, 11.2, 0.37, 6.1], "200 to 250": [12.3, 0.186, 10.8, 0.41, 10.3], "250 to 300": [11.4, 0.166, 8.5, 0.36, 12.7], "300 to 350": [9.8, 0.134, 5.6, 0.22, 17.3], "350 to 400": [7.4, 0.095, 2.8, 0.14, 11.7], "400 to 450": [6.7, 0.079, 2.0, 0.13, 9.8], "450 to 500": [4.4, 0.035, 0.5, 0.07, 4.5], "500 to 550": [3.5, 0.036, 0.4, 0.07, 7.6], "550 to 600": [4.8, 0.085, 1.2, 0.09, 11.8], "600 to 650": [1.4, 0.046, 0.2, 0.05, 3.1], "650 to 700": [0.1, 0.005, 0.0, 0.02, 0.2]}}, "dielectric_response": {"method": "Perturbation theory in r²SCAN+rVV10 by our DFT code, on one shifted k-point, with the ions' part from the harmonic modes at Γ. One soft mode can dominate that part in a cell, so these are medians over cells 1, 3, 4, 5 and 6.", "known_error": "These weren't checked against measurements, and defect levels in a quenched cell's gap can inflate them. In 99 chalcogenide cells the electronic constant was a median 6% above that of a method in VASP, and the static one 9%.", "electronic_dielectric_constant": 4.37, "static_dielectric_constant": 10.1, "mean_born_charges_e": {"Li": 1.12, "P": 2.2, "S": -1.37}}, "run_times": ["r²SCAN+rVV10 relaxation, perturbation theory with a field and Allen–Feldman sums in our DFT code, 5 runs (96 atoms): 313 to 391 s each on 16 vCPUs (AMD EPYC).", "r²SCAN+rVV10 relaxation, perturbation theory and Allen–Feldman sums in our DFT code (96 atoms): 391 s on 16 vCPUs (AMD EPYC)."]}